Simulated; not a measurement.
{"formula": "Y2Pd3AlGe4", "space_group": "P-4m2", "property": "electric field gradients and quadrupole couplings", "method": {"name": "r²SCAN", "program": "our DFT code", "known_error": "In our tests on 74 crystals, 83 quadrupole couplings of various elements lay typically 10% from the measured ones, and within 25% four times in five, though small ones can be far off."}, "notes": ["The gradients are for atoms at rest. Vzz is the tensor's principal value of largest size. A coupling is the size of eQVzz/h, for the isotope's tabulated quadrupole moment Q (Stone, IAEA, INDC(NDS)-0833, 2021). A site's number counts its element's sites in the structure's order."], "caution": "Some of these results are doubtful; see the notes after them.", "values": {"sites": {"Y": {"Vzz_1e21_V_per_m2": 5.08, "asymmetry": 0.07}, "Pd1": {"Vzz_1e21_V_per_m2": -2.96, "asymmetry": 0.0, "isotope": "105Pd", "quadrupole_coupling_size_MHz": 47.3, "highest_NQR_line_MHz": 14.2}, "Pd2": {"Vzz_1e21_V_per_m2": -6.26, "asymmetry": 0.1, "isotope": "105Pd", "quadrupole_coupling_size_MHz": 100.0, "highest_NQR_line_MHz": 29.9}, "Al": {"Vzz_1e21_V_per_m2": -0.8, "asymmetry": 0.0, "Vzz_axis": "along c", "isotope": "27Al", "quadrupole_coupling_size_MHz": 2.85, "highest_NQR_line_MHz": 0.855}, "Ge1": {"Vzz_1e21_V_per_m2": -9.34, "asymmetry": 0.0, "isotope": "73Ge", "quadrupole_coupling_size_MHz": 44.3, "highest_NQR_line_MHz": 7.38}, "Ge2": {"Vzz_1e21_V_per_m2": -9.37, "asymmetry": 0.0, "isotope": "73Ge", "quadrupole_coupling_size_MHz": 44.4, "highest_NQR_line_MHz": 7.4}, "Ge3": {"Vzz_1e21_V_per_m2": -1.86, "asymmetry": 0.34, "isotope": "73Ge", "quadrupole_coupling_size_MHz": 8.82, "highest_NQR_line_MHz": 1.46}}}, "structure": {"cell": {"a": 4.019, "c": 11.29}, "sites": [["Y", "2g", 0, 0.5, 0.2459], ["Pd", "1a", 0, 0, 0], ["Pd", "2g", 0, 0.5, 0.6407], ["Al", "1b", 0.5, 0.5, 0], ["Ge", "1c", 0.5, 0.5, 0.5], ["Ge", "1d", 0, 0, 0.5], ["Ge", "2g", 0, 0.5, 0.8563]], "relaxed_in": "r²SCAN", "starting_structure": "a calculated one from the Alexandria database"}, "ground_state": {"method": "r²SCAN", "program": "our DFT code", "energy_above_hull_meV_per_atom": 52, "magnetic_order": "none"}, "notes_on_the_results": {"notes": ["By Löwdin's projections, Al's p orbital along the axis of Vzz holds 0.75 electrons, and the two across it 0.72 each on average. These counts move charge from anions to cations, so they compare only between sites with like neighbours, and to about 0.03 electron. In our tests an imbalance of under 0.2 electron followed the gradient poorly.", "The gradient at Pd1 and Pd2 is what is left of large parts that cancel. In our repeats of gradients over 0.3 × 10²¹ V/m² that passed our other checks, our DFT code's and VASP's sizes differed by over a quarter at 3 of 36 sites of Pd and 12 of 55 of Pt.", "At Y, Pd1, Pd2, Ge1, Ge2 and Ge3, a coarser mesh of k-points may change the gradient by up to a quarter, or by 0.04 × 10²¹ V/m² where it is small."]}, "run_times": {"this_property": ["Our DFT code, r²SCAN single point with electric field gradients (10 atoms, 2,000 k-points): 16 s on 16 vCPUs (AMD EPYC).", "Our DFT code, r²SCAN single point with electric field gradients (10 atoms, 968 k-points): 41 s on 4 vCPUs (AMD EPYC).", "Our DFT code, r²SCAN single point (10 atoms, 432 k-points): 31 s on 4 vCPUs (AMD EPYC).", "Together these used 9.1 vCPU-minutes."]}}